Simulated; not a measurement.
{"formula": "C2H6O2", "space_group": "P2_12_12_1", "property": "band gap", "method": {"name": "HSE06, without phonons or spin–orbit coupling, but for the values that name the coupling", "program": "dft", "known_error": "In our tests on crystals of molecules or rare-gas atoms, HSE06's gap was 2 to 4.6 eV narrower than our G₀W₀'s and 3.8 narrower than one measured band gap, though 0.3 above one edge of absorption."}, "notes": ["HSE06's band edges were sought on its k-mesh, at points where the ground state's bands lie at or near their edges, and where its own levels pointed to a narrower gap. So a place that symmetry doesn't fix is usually taken from those bands, and is only rough.", "Coordinates of k are in the reciprocal axes of the conventional cell."], "structure": {"cell": {"a": 4.803, "b": 6.724, "c": 9.124}, "sites": [["C", "4a", 0.0257, -0.0099, 0.3712], ["C", "4a", 0.1009, 0.9786, 0.5315], ["H", "4a", 0.0122, 0.8437, 0.5798], ["H", "4a", 0.0934, 0.6014, 0.8026], ["H", "4a", 0.1069, 0.8591, 0.3144], ["H", "4a", 0.122, 0.1219, 0.3224], ["H", "4a", 0.1612, 0.3726, 0.6228], ["H", "4a", 0.1717, 0.0289, 0.0421], ["O", "4a", 0.0054, 0.649, 0.894], ["O", "4a", 0.2318, 0.5056, 0.6502]], "relaxed_in": "r²SCAN+rVV10", "starting_structure": "a measured one from the Crystallography Open Database"}, "values": {"band_gap_eV": 7.44, "gap_type": "indirect", "valence_top_at": "near k = (0.36, 0, 0)", "conduction_bottom_at": "Γ", "least_direct_gap_eV": 7.51, "least_direct_gap_at": "Γ", "band_gap_with_spin_orbit_eV": 7.44}, "ground_state": {"method": "r²SCAN+rVV10", "program": "dft", "energy_above_hull_meV_per_atom": 157, "band_gap_eV": 6.12, "magnetic_order": "none"}, "notes_on_the_results": {"notes": ["Spin–orbit coupling doesn't change the gap in r²SCAN on this structure, and so is taken not to change HSE06's.", "The remaining notes are on the crystal's structure and ground state.", "Its volume ends 8% smaller than in the measured structure from which it began. The calculation leaves out thermal and zero-point expansion."]}, "run_times": {"this_property": ["HSE06 single point with band energies (40 atoms, 16 k-points, bands at 5 k-points): 16 s on 16 vCPUs (AMD EPYC).", "r²SCAN single point (40 atoms, 36 k-points): 8 s on 4 vCPUs (Intel Xeon).", "r²SCAN single point (40 atoms, 120 k-points): 8 s on 16 vCPUs (AMD EPYC).", "r²SCAN single point with band energies (40 atoms, 36 k-points, bands at 69 k-points): 13 s on 16 vCPUs (AMD EPYC).", "r²SCAN single point with band energies (40 atoms, 36 k-points, bands at 10 k-points): 17 s on 4 vCPUs (Intel Xeon).", "r²SCAN+SOC single point with band energies (40 atoms, 36 k-points, with a search for the band edges over many further k-points): 44 s on 16 vCPUs (AMD EPYC).", "Together these used 23 vCPU-minutes.", "Of these, the runs added for a study of the band edges with spin–orbit coupling (methods run: r²SCAN, r²SCAN+SOC) used 19 vCPU-minutes.", "A calculation may also rest on runs that weren't added for it."]}}